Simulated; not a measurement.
{"formula": "LiCrN2", "space_group": "Pna2_1", "property": "relaxed structure and formation energy", "method": {"name": "r²SCAN", "program": "dft", "known_error": "On magnetic metals in our tests, it missed measured formation enthalpies by 0.08 eV per atom and volumes by 2% on average. Its competing phases and elements may have used any of our builds. Put on one zero, their energies agreed within 0.13 meV per atom in nine of ten, but about one magnetic run in fifty ended in another state."}, "notes": ["A learned potential took the relaxation's first steps, and DFT finished it. No distortion of lower symmetry was looked for, except any that an order of spins or orbitals brings, so the crystal may be unstable against one.", "The hull is built from a list of measured and predicted phases of these elements, in the same method. Most of those were relaxed by a learned potential and then loosely by DFT, which in a few left the potential's cell as it was.", "In our tests the cohesive energies of 22 transition metals missed by 0.4 eV per atom on average, and a compound carries its elements' errors in proportion.", "The states at the Fermi level are averaged over about 0.1 eV.", "A label such as N1 counts that element's sites, in the structure's order.", "The formation energy is relative to bcc Li, antiferromagnetic bcc Cr and N₂ molecules.", "r²SCAN can give a metal moments that are too large, or that the real one lacks, and can choose the wrong order."], "caution": "Some of these results are doubtful; see the notes after them.", "structure": {"cell": {"a": 5.36, "b": 6.469, "c": 5.054}, "sites": [["Li", "4a", 0.0833, 0.1233, 0], ["Cr", "4a", 0.0739, 0.6256, 0.0118], ["N", "4a", 0.0517, 0.5958, 0.3591], ["N", "4a", 0.1069, 0.1554, 0.4229]], "relaxed_in": "r²SCAN", "before_relaxation": {"source": "a calculated one from the Alexandria database", "space_group": "Pna2_1", "cell": {"a": 5.413, "b": 6.525, "c": 5.116}, "sites": [["Li", "4a", 0.084, 0.1229, 0], ["Cr", "4a", 0.0733, 0.6254, 0.0105], ["N", "4a", 0.0507, 0.5954, 0.356], ["N", "4a", 0.1078, 0.1561, 0.4233]]}}, "values": {"formation_energy_eV_per_atom": -0.604, "energy_above_hull_meV_per_atom": 119, "cohesive_energy_eV_per_atom": 4.26, "band_gap_eV": 0.0, "states_at_fermi_level_per_eV_per_atom": 0.28, "unenhanced_sommerfeld_coefficient_mJ_per_K2_per_mol_of_atoms": 0.65, "density_g_per_cm3": 3.3, "volume_Å3_per_atom": 10.95, "magnetic_order": "ferromagnetic", "kind_of_order_is_decided_in_this_method": true, "net_moment_μB_per_formula_unit": 1.0, "dimensions_of_bonding": 3, "is_polar": true, "nearest_neighbours_Å": {"Cr–N": 1.76, "Li–N": 2.08}, "neighbours": {"Li": "4 N at 2.08 to 2.15 Å [LiN₄ tetrahedron, angles 106 to 121°]", "Cr": "4 N (1 at 1.76, 2 at 1.77 and 1 at 1.78 Å) [CrN₄ tetrahedron]", "N1": "2 Cr at 1.76 and 1.77 Å (123° apart) and 2 Li at 2.08 and 2.09 Å", "N2": "2 Cr at 1.77 and 1.78 Å (123° apart) and 2 Li at 2.11 and 2.15 Å"}, "shortest_distances_of_other_pairs_Å": {"Li–Cr": 3.07, "Cr–Cr": 3.11, "Li–Li": 3.12}, "lowest_mixture_of_other_formulas": [{"formula": "Li6CrN4", "space_group": "P4_2/nmc", "share_of_atoms": 0.458, "formation_energy_eV_per_atom": -0.79, "structure_is_from": "the Materials Project"}, {"formula": "CrN", "space_group": "Fm-3m", "share_of_atoms": 0.417, "formation_energy_eV_per_atom": -0.862, "structure_is_from": "the Materials Project"}, {"formula": "N2", "space_group": "Pa-3", "share_of_atoms": 0.125, "formation_energy_eV_per_atom": -0.016, "structure_is_from": "the Materials Project"}], "energy_above_that_mixture_meV_per_atom": 119}, "notes_on_the_results": {"notes": ["Through its 4 N, Li shares corners with 4 Li (Li–N–Li 94 to 98°) and 8 Cr. Through its 4 N, Cr shares corners with 8 Li and 4 Cr (Cr–N–Cr 123°).", "Another structure of this formula, one from the Materials Project in space group I-42d, lies 8 meV per atom above the crystal.", "It has no gap, as the valence and conduction bands overlap, by at least 0.33 eV.", "Without a U, r²SCAN may turn an insulating nitride with moments into a metal: in our tests HSE06 opened a gap of over 0.3 eV in 12 of 40 such metals."]}, "run_times": {"relaxation_and_ground_state": ["The learned potential PET-OMat, first guess at the structure, which DFT may not use (16 atoms): 7 s on 4 vCPUs (AMD EPYC).", "r²SCAN single point, 2 runs (16 atoms): 21 s (54 k-points, spin-polarised) and 25 s (200 k-points, light settings) on 4 vCPUs (Intel Xeon).", "r²SCAN single point, 25 runs (spin-polarised): from 13 s (16 atoms, 160 k-points, light settings) to 88 s (32 atoms, 252 k-points) on 16 vCPUs (Intel Xeon), summing to 11 min.", "r²SCAN relaxation, 2 runs (spin-polarised): 31 s (16 atoms, 240 k-points, 6 steps) and 2.7 min (32 atoms, 108 k-points, 9 steps) on 16 vCPUs (Intel Xeon).", "r²SCAN single point with band energies, 5 runs (16 atoms, 504 k-points, spin-polarised): from 27 s (bands at 26 k-points) to 2.0 min (bands at 701 k-points) on 16 vCPUs (Intel Xeon), summing to 5.2 min.", "Together these used 5.3 vCPU-hours."]}}